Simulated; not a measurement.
{"formula": "Ba2ScInS5", "space_group": "Cmc2_1", "property": "lattice thermal conductivity", "of": {"temperature_K": 600}, "method": {"name": "the phonons' Boltzmann equation with three-phonon, four-phonon and isotope scattering, and wave-like tunnelling between branches, on forces from r²SCAN+rVV10", "program": "The DFT code, phono3py 4.13 and FourPhonon 1.3, with our own scripts for the force constants", "known_error": "In our test of r²SCAN near 300 K on 7 crystals with such strongly damped phonons, it was typically a factor of 1.4 from the measured value, and mostly too low."}, "notes": ["The crystal is taken as perfectly ordered, and any mixing of its elements on one kind of site, as in a solid solution, would usually lower the conductivity, and greatly if their masses differ widely.", "The conductivity is a mean over directions, for the perfect lattice as it is at 0 K, whether or not that survives to this temperature.", "The force constants were fitted to the forces in 78 randomly displaced supercells, with Born charges found by perturbation theory with r²SCAN.", "The strongest bonds set the cubic forces' share, which says little of a loosely held atom.", "The carriers' medians are weighted by the heat that each mode carries, and that of the free path needn't be the product of the other two. These medians follow whichever modes still carry the heat, so more scattering can raise them.", "The carriers' speed along a direction is only its part that way, and the figures that name no direction are of the mean.", "Branches are counted from the lowest at each wavevector.", "The phonons' mesh has 390 wavevectors, and a listed mode's share of the heat is that of all its equivalent wavevectors together. The modes nearest Γ also stand for the longer waves that the mesh misses, so their shares, and those of the lowest frequencies, depend on the mesh.", "Tunnelling between branches is in the conductivity, and is left out of the shares of the heat and of the medians.", "An element's sites are numbered in the order in which the structure lists them.", "Wavevectors q are in the reciprocal axes of the conventional cell.", "The remaining notes are on the crystal's structure and ground state.", "The gap in r²SCAN+rVV10 is typically 20 to 30% too narrow, by our tests."], "caution": "Some of these results are doubtful; see the notes after them.", "structure": {"cell": {"a": 4.031, "b": 17.85, "c": 12.78}, "sites": [["Ba", "4a", 0, 0.1171, 0], ["Ba", "4a", 0, 0.1361, 0.3744], ["Sc", "4a", 0, 0.2141, 0.6648], ["In", "4a", 0, 0.4469, 0.2399], ["S", "4a", 0, 0.0554, 0.6285], ["S", "4a", 0, 0.2893, 0.0367], ["S", "4a", 0, 0.3112, 0.3048], ["S", "4a", 0, 0.3511, 0.6832], ["S", "4a", 0, 0.4955, 0.9094]], "relaxed_in": "r²SCAN+rVV10", "starting_structure": "a calculated one from the Alexandria database"}, "values": {"conductivity_W_per_m_K": 1.1, "conductivity_by_axis_W_per_m_K": {"a": 1.7, "b": 0.74, "c": 0.98}, "isotopically_pure_conductivity_W_per_m_K": 1.1, "conductivity_in_100_nm_grains_W_per_m_K": 0.95, "conductivity_by_axis_within_one_100_nm_grain_W_per_m_K": {"a": 1.4, "b": 0.61, "c": 0.77}, "frequency_below_which_heat_is_carried_in_100_nm_grains_cm-1": {"50%": 46, "90%": 131}, "percent_of_heat_by_the_lowest_three_branches_in_100_nm_grains": 55, "lattice_thermal_diffusivity_mm2_per_s": 0.71, "isochoric_heat_capacity_MJ_per_m3_K": 1.59, "heat_carriers": {"median_free_path_nm": 15, "median_speed_km_per_s": 2.2, "median_lifetime_ps": 5.7, "percent_of_heat_capacity_that_carries_half_the_heat": 0.76}, "heat_carriers_along_the_best_direction": {"median_speed_km_per_s": 1.7, "median_lifetime_ps": 4.2, "percent_of_heat_capacity_that_carries_half_the_heat": 1.1}, "heat_carriers_along_the_worst_direction": {"median_speed_km_per_s": 1.7, "median_lifetime_ps": 8.6, "percent_of_heat_capacity_that_carries_half_the_heat": 0.18}, "frequency_below_which_heat_is_carried_cm-1": {"50%": 39, "90%": 114}, "percent_of_heat_by_frequency_cm-1": {"0 to 20": 15, "20 to 40": 37, "40 to 60": 19, "60 to 80": 10, "80 to 100": 6, "100 to 120": 4, "120 to 140": 1, "140 to 160": 1, "160 to 180": 2, "over 180": 5}, "percent_of_heat_by_branch": {"1": 23, "2": 18, "3": 21, "4": 5, "5": 5, "6": 2, "7 to 54": 25}, "modes_that_carry_the_most_heat": [{"branch": 3, "at": "q = (0, 0, 1/5)", "equivalent_wavevectors": 2, "frequency_cm-1": 22, "speed_km_per_s": 4.1, "lifetime_ps": 26, "percent_of_heat": 3.4}, {"branch": 3, "at": "q = (1/13, 0, 0)", "equivalent_wavevectors": 2, "frequency_cm-1": 31, "speed_km_per_s": 4.6, "lifetime_ps": 14, "percent_of_heat": 3.1}, {"branch": 1, "at": "q = (1/13, 0, 1/5)", "equivalent_wavevectors": 4, "frequency_cm-1": 20, "speed_km_per_s": 2.3, "lifetime_ps": 34, "percent_of_heat": 3.0}, {"branch": 3, "at": "q = (0, 1/3, 1/5)", "equivalent_wavevectors": 4, "frequency_cm-1": 34, "speed_km_per_s": 3.8, "lifetime_ps": 10, "percent_of_heat": 2.4}, {"branch": 1, "at": "q = (0, 0, 1/5)", "equivalent_wavevectors": 2, "frequency_cm-1": 13, "speed_km_per_s": 2.5, "lifetime_ps": 49, "percent_of_heat": 2.4}, {"branch": 3, "at": "q = (1/13, 1/3, 1/5)", "equivalent_wavevectors": 8, "frequency_cm-1": 45, "speed_km_per_s": 3.9, "lifetime_ps": 5.4, "percent_of_heat": 2.3}, {"branch": 2, "at": "q = (0, 1/3, 0)", "equivalent_wavevectors": 2, "frequency_cm-1": 16, "speed_km_per_s": 2.6, "lifetime_ps": 33, "percent_of_heat": 2.2}, {"branch": 1, "at": "q = (1/13, 0, 0)", "equivalent_wavevectors": 2, "frequency_cm-1": 17, "speed_km_per_s": 2.7, "lifetime_ps": 27, "percent_of_heat": 2.0}], "heat_capacity_weighted_anharmonic_linewidth_percent_of_frequency": 4.8, "cubic_forces_at_classical_thermal_displacements_percent_of_harmonic": 29, "four_phonon_percent_of_heat_carrying_phonons_scattering": 11, "tunnelling_percent_of_conductivity": 19}, "ground_state": {"method": "r²SCAN+rVV10", "program": "dft", "energy_above_hull_meV_per_atom": 14, "magnetic_order": "none"}, "notes_on_the_results": {"notes": ["The conductivity would be 12% higher without four-phonon scattering, and 1% lower in the relaxation-time approximation.", "Our own correction for the longest sound waves, which phono3py's mesh samples poorly, gives 12% of the conductivity.", "The grains' walls are taken to scatter every phonon. The conductivity in grains includes 0.21 W/(m K) of tunnelling, which was calculated again with the walls' scattering added to the modes' widths. The values by axis within one grain include tunnelling.", "Tunnelling isn't calculated again for the mean values without four-phonon scattering and with one isotope of each element, but is held at 0.21 W/(m K).", "By the fitted force constants, the lowest optical mode at Γ is 54 cm⁻¹, moving the atoms mostly along b, with 60% of its kinetic energy on Ba (37% on Ba2 and 22% on Ba1), 27% on In and 13% on S; and the lowest mode of the waves that double the cell, at q = (0, 0, 1/2), is 32 cm⁻¹, moving the atoms mostly along b, with 49% of its kinetic energy on Ba (26% on Ba2 and 23% on Ba1), 24% on S and 20% on In. Under 40 cm⁻¹ the fit can be off by tens of cm⁻¹, and can hide a weak instability. A mode can be low because its atoms are heavy, so these shares needn't show which atom is held most loosely.", "At 600 K its phonons are strongly damped. Heat then also shifts their frequencies, which is left out, and can change the value by a third or more.", "A separate calculation of its harmonic spectrum, by frozen waves, found no imaginary mode at its own wavevectors."]}, "run_times": {"this_property": ["Drawing of randomly displaced supercells: 2 s on 4 vCPUs (AMD EPYC).", "r²SCAN+rVV10 single point, 82 runs: from 12 s (72 atoms, 4 k-points) to 47 s (90 atoms, 12 k-points) on 16 vCPUs, summing to 25 min.", "r²SCAN DFPT permittivity and Born charges with their ground state (18 atoms, 40 k-points, further k-points of its own for the field's response): 39 s on 16 vCPUs (AMD EPYC).", "phono3py and FourPhonon, phonon Boltzmann transport with three-phonon scattering and randomly sampled four-phonon processes, after a fit of force constants to given forces (18 atoms, 390 three-phonon q-points): 4.3 min on 16 vCPUs (AMD EPYC).", "Together these used 8.1 vCPU-hours."]}}